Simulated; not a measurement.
{"formula": "Ba2ZnMoN4", "space_group": "Pmmn", "property": "orbital make-up of the electronic states", "method": {"name": "r²SCAN, with Löwdin's projections of the states", "program": "our DFT code", "known_error": "In our tests on 61 crystals, our DFT code and VASP agreed within 0.05 eV on a centre and 1 point on a share nine times in ten, but another choice of orbitals often changes a share by 10 to 60% of itself, and typically moves a centre by 0.1 eV, or by 0.3 for an early metal's d and 0.7 for a metal's p."}, "notes": ["Our DFT code projects the states on free atoms' orbitals, made orthogonal by Löwdin's method, and our own script averages over energy, so counts and shares are approximate.", "A shell's centre is the mean energy of the middle 80% of its filled states, over all its element's atoms, and its marks are the means around their 10% and 90% points. Its count includes its share of the bonds, so a formally empty shell has one too.", "What a shell has below the lowest energy that is counted, as in the 2s bands of N, O and F, is left out, so its count can be short.", "In our tests against measurement (in arXiv:1505.05245 and arXiv:2007.11150), r²SCAN put the d states of Zn and Cd 1.6 to 3.2 eV too high.", "Energies are from the valence-band top, and states are counted down to −12 eV, or −17 for Ba 5p and Zn 3d. A shell may have gaps between its marks, so its centre is a mean and needn't be a level. Weight in a distant band can pull a mark far out, and the centre too.", "The shares of the highest filled and the lowest empty state are means over any states that are degenerate with them. Those within 0.3 eV can differ, since a flatter band nearby can outweigh that state.", "The rest of the states lies in shells that aren't named, such as most elements' outer s, or in no orbital, as between the atoms. Most metals' empty p shells aren't projected on, so their neighbours' counts and shares take in part of that weight.", "The empty d shell of Ba is projected on for the shares, and not for the counts.", "The d shell of Ba is wide enough to take in part of the neighbours' states, so its weight in the filled states can be too high.", "These states are calculated without spin–orbit coupling, which would split Ba 5p.", "The remaining notes are on the crystal's structure and ground state.", "The gap in r²SCAN is typically 20 to 30% too narrow, by our tests."], "values": {"filled_shells": {"Ba 5p": {"electrons_per_atom": 5.9, "centre_eV": -12.04, "lower_mark_eV": -13.7, "upper_mark_eV": -10.8}, "Zn 3d": {"electrons_per_atom": 9.9, "centre_eV": -6.05, "lower_mark_eV": -6.2, "upper_mark_eV": -5.0}, "Mo 4d": {"electrons_per_atom": 4.0, "centre_eV": -3.51, "lower_mark_eV": -6.0, "upper_mark_eV": -2.5}, "N 2p": {"electrons_per_atom": 4.4, "centre_eV": -2.08, "lower_mark_eV": -4.6, "upper_mark_eV": -0.5}}, "shares_within_0.3_eV_of_the_valence_band_top_percent": {"N 2p": 88, "Ba 5d": 3, "Zn 3d": 2, "Mo 4d": 1, "the rest": 6}, "shares_within_0.3_eV_of_the_conduction_band_bottom_percent": {"Ba 5d": 36, "Mo 4d": 26, "N 2p": 7, "the rest": 31}, "shares_of_the_highest_filled_state_percent": {"N 2p": 91, "Ba 5d": 2, "Zn 3d": 1, "Mo 4d": 1, "the rest": 5}, "shares_of_the_lowest_empty_state_percent": {"Ba 5d": 33, "Mo 4d": 33, "N 2p": 5, "the rest": 28}}, "structure": {"origin_choice": 2, "cell": {"a": 6, "b": 7.089, "c": 6.535}, "sites": [["Ba", "4e", 0.25, 0.5018, 0.2431], ["Zn", "2a", 0.25, 0.25, 0.6925], ["Mo", "2b", 0.25, 0.75, 0.6832], ["N", "4e", 0.25, 0.5206, 0.8311], ["N", "4f", 0.5054, 0.25, 0.4866]], "relaxed_in": "r²SCAN", "starting_structure": "a calculated one from the Alexandria database"}, "ground_state": {"method": "r²SCAN", "program": "our DFT code", "energy_above_hull_meV_per_atom": 23, "magnetic_order": "none"}, "notes_on_the_results": {"notes": ["The highest energy at which Ba 5p holds most of the states is −11.05 eV, and the next band begins 4.75 eV above that."]}, "run_times": {"this_property": ["Our DFT code, r²SCAN single point with density of states, 2 runs (16 atoms, 80 k-points, 720-point k-mesh for the density of states): 32 to 34 s each on 16 vCPUs (AMD EPYC).", "Of these, the runs added for the analysis of the shells (methods run: r²SCAN) used 9.1 vCPU-minutes.", "Of these, the runs added for the analysis of the band edges (methods run: r²SCAN) used 8.5 vCPU-minutes.", "A calculation may also rest on runs that weren't added for it."]}}